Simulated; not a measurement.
{"formula": "ZnO", "space_group": "Fm-3m", "property": "Bader charges", "method": {"name": "r²SCAN, with Bader's analysis of the density", "program": "our DFT code", "known_error": "In our tests on over 100 crystals, our DFT code's and VASP's mean charges of an element differed by 0.01 e in the median, and by about 0.3 e at most, in perchlorates, where our DFT code's match a calculation with all the electrons."}, "notes": ["A Bader charge is not an oxidation state: in a salt it's usually smaller, and in an alloy it also counts how the atoms share the space.", "Our own script averages the atoms' charges, and gives any maximum of the density on a bond between two like atoms of a non-metal or metalloid to those atoms.", "The remaining notes are on the crystal's structure and ground state.", "A real form can lie above another if it is made at high pressure or temperature. DFT can also misrank two forms, as r²SCAN puts rutile above anatase, and hcp Co above bcc.", "The gap of an oxide of Zn, Cd, In or tetravalent Sn in r²SCAN is often half the real one."], "caution": "The crystal's structure or ground state is in some doubt; see the notes after the results.", "values": {"mean_charges_e": {"Zn": 1.34, "O": -1.34}, "mean_basin_volumes_Å3": {"Zn": 8.5, "O": 11.0}}, "structure": {"cell": {"a": 4.267}, "sites": [["Zn", "4a", 0, 0, 0], ["O", "4b", 0.5, 0.5, 0.5]], "relaxed_in": "r²SCAN", "starting_structure": "a calculated one from the Materials Project"}, "ground_state": {"method": "r²SCAN", "program": "our DFT code", "energy_above_hull_meV_per_atom": 103, "magnetic_order": "none"}, "notes_on_the_results": {"notes": ["The remaining notes are on the crystal's structure and ground state.", "The crystal lies 103 meV per atom above another structure of this formula, a measured one (COD 2300450) in space group P6_3mc."]}, "run_times": {"this_property": ["Our DFT code, r²SCAN single point with Bader charges (2 atoms, 12×12×12 k-mesh): 2 s on 4 vCPUs (Intel Xeon)."]}}